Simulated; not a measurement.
{"material": "amorphous SiO₂/largely crystalline HfO₂ with an oxide layer of 75% Nb and 25% Ta", "family": "dipole layers between amorphous silica and largely crystalline hafnia", "design": {"dopant": "Ta", "codopant": "Nb", "share": 75}, "added_cations_1e14_per_cm2": {"Nb": 5.44, "Ta": 1.81}, "method": "Learned potentials made this structure. NEP89 quenched the two films, and PET-MAD relaxed them, and then, with every mass set to 25 u, melted the middle of the stack at 5000 K, held it at 3200 K for 4.5 ps, cooled it to 1400 K in 9 ps and then to 100 K, and relaxed it. r²SCAN at 500 eV (PAW, Γ point, dipole correction) then relaxed it for up to 12 steps, towards 0.12 eV/Å. Atoms tagged 0 stayed where the potentials put them, and those tagged 2 moved as one body. The undoped stacks' and crystalline oxides' values were calculated beforehand in the DFT code, with the same PAW files. A threshold shift is the vacuum step of a blank, which is the same stack with a layer of HfO₂, less this stack's.", "check_against_measurements": "This method missed its check: for six elements, differences between mean shifts were 0.32 V off, where 0.25 was allowed and predicting no change gives 0.44. That supports a large change's direction, and not its size. The other quantities are unchecked. No measured shift was compared for Nb.", "limits": "There is no silicon channel, gate metal or fixed charge, and the layer was put at the interface by hand. The potentials have no explicit long-range electrostatics. PET-MAD's energies favour large dipoles more than r²SCAN's do, so it probably exaggerates differences between layers. The slab's free faces can set its gap. The melt's height is fixed by an assumed volume for each oxide, which the added thickness mostly repeats.", "note": "This is one small glass. Its step scatters from glass to glass by 0.6 to 1.2 V, depending on the layer, so only the mean of many is a prediction. A state's shares are as the DFT code divides it among the atoms, and another division would give other shares.", "zero_of_the_shifts": "The blank only adds HfO₂ to HfO₂, which should shift nothing, yet its vacuum step lies 0.26 ± 0.05 V from that of the stack with no layer, for an unknown cause. So the zero of these shifts is unsure by about that much, and those from the blank were mostly more negative than the measured ones.", "threshold_shift_of_all_cells_V": {"mean": -0.292, "standard_error": 0.065, "cells": 128, "mean_from_the_stack_with_no_layer": -0.027}, "r2SCAN": {"vacuum_step_hafnia_less_silica_eV": -1.69, "slab_gap_eV": 3.073, "highest_filled_state_shares": {"Si": 0.01, "O": 0.96, "Hf": 0.01, "Nb": 0.02, "Ta": 0.0}, "lowest_empty_state_shares": {"Si": 0.01, "O": 0.33, "Hf": 0.05, "Nb": 0.6, "Ta": 0.0}, "threshold_shift_V": -0.392, "largest_force_left_eV_per_angstrom": 0.082, "dopants": {"Nb": {"effective_coordination_number": 3.97, "oxygen_bond_angstrom": 1.867, "share_of_its_oxygens_on_Si": 0.36, "share_of_its_oxygens_on_Hf": 0.41}, "Ta": {"effective_coordination_number": 5.24, "oxygen_bond_angstrom": 1.939, "share_of_its_oxygens_on_Si": 0.1, "share_of_its_oxygens_on_Hf": 0.7}}, "Si_O_Si_bridges": 42, "oxygens_on_one_Si": 12, "O_O_bonds": 0}, "structure_from_the_learned_potentials": {"cell_angstrom": [10.5, 10.5, 30.0], "elements": "Si Si Si O O Si O Si O O O O O Si O Si O Si O O O Si O O Si O O O O O Si Si Si O Si Si O Si O O O O Si O Si O O O O O Si Si O O O Si Si O O O Si O O Si O O O O O O O O Hf O O O Hf O O O O O O O O O O O Hf Hf O O O O Hf O Hf Hf Hf Hf Hf O O O O Hf O Hf O Hf Hf O O O O Hf O O Hf O Hf Hf Hf O O Hf Hf O Hf Hf O O O O Hf O O O O O O O O O Nb O Nb O O Nb O O O Nb O Ta O Ta Nb O O O O O O O Nb O O O O O", "tags": "1000001001111010101000100000111111001100000110100011111111101111011010001222122122122221111112211121212112121222112111222112211122122121112212211111111111111111111111111111", "positions_angstrom": [[5.16, 7.789, 11.259], [4.351, 6.326, 9.003], [2.448, 8.462, 8.154], [2.838, 4.144, 6.314], [7.627, 9.33, 5.456], [5.653, 1.527, 7.904], [5.063, 0.87, 9.236], [7.677, 0.293, 6.151], [6.146, 0.677, 6.584], [2.336, 4.084, 13.502], [7.904, 0.145, 12.047], [4.322, 6.506, 10.635], [9.066, 0.54, 17.169], [7.079, 5.138, 6.257], [8.8, 5.242, 17.492], [1.261, 4.443, 6.564], [1.87, 4.308, 10.895], [0.442, 7.311, 6.505], [4.735, 9.101, 10.488], [1.574, 8.473, 6.771], [0.241, 3.421, 5.763], [9.214, 2.897, 6.079], [6.868, 4.058, 15.976], [8.537, 1.519, 5.42], [8.112, 7.9, 6.086], [5.745, 7.101, 8.845], [7.882, 7.853, 7.707], [10.353, 6.924, 7.956], [0.591, 6.238, 10.208], [0.141, 8.024, 13.251], [0.089, 7.549, 9.461], [9.287, 0.794, 11.475], [8.253, 7.388, 11.172], [9.411, 8.253, 10.385], [7.291, 6.694, 8.696], [4.309, 4.074, 6.993], [10.135, 2.967, 16.227], [9.973, 6.571, 13.506], [3.362, 9.729, 8.502], [4.557, 2.524, 7.305], [8.149, 4.062, 5.695], [8.451, 0.153, 7.569], [8.473, 1.536, 8.437], [8.01, 6.243, 10.052], [4.014, 10.344, 9.837], [7.405, 5.312, 7.848], [1.339, 8.561, 9.355], [3.285, 7.091, 8.068], [7.002, 2.208, 8.507], [9.685, 7.836, 5.652], [3.303, 0.314, 12.643], [1.122, 3.274, 16.776], [7.144, 3.522, 11.368], [2.847, 1.598, 13.462], [9.795, 4.022, 10.254], [1.8, 5.063, 12.356], [0.637, 9.548, 13.271], [9.112, 1.07, 9.882], [0.022, 10.35, 12.01], [4.376, 4.826, 8.427], [3.015, 2.924, 14.364], [6.778, 7.998, 11.326], [2.298, 9.57, 13.145], [0.679, 4.662, 9.785], [0.984, 4.418, 8.184], [3.122, 0.497, 11.028], [4.86, 0.08, 13.011], [9.368, 2.627, 7.677], [3.774, 4.553, 17.116], [7.318, 6.586, 5.522], [1.026, 5.926, 5.926], [5.529, 4.662, 6.067], [1.243, 9.868, 20.567], [3.664, 6.402, 22.757], [6.151, 1.156, 24.516], [3.664, 9.902, 22.759], [6.166, 2.858, 20.353], [6.194, 6.403, 22.56], [0.946, 6.398, 22.581], [4.889, 4.602, 20.986], [6.15, 4.654, 24.514], [3.352, 1.148, 24.577], [7.486, 1.281, 20.746], [8.591, 8.15, 24.58], [0.906, 4.649, 24.537], [6.151, 8.159, 24.51], [8.92, 2.895, 22.765], [0.22, 5.319, 12.752], [6.019, 10.026, 20.41], [4.532, 8.086, 17.442], [1.603, 2.68, 18.239], [5.552, 6.553, 16.724], [4.395, 9.912, 18.908], [6.193, 9.909, 22.556], [2.203, 6.399, 24.16], [4.991, 1.155, 20.974], [1.359, 6.453, 20.529], [8.978, 4.921, 19.388], [10.038, 1.147, 23.06], [8.828, 0.993, 19.322], [7.444, 9.9, 24.144], [2.283, 8.197, 20.466], [0.948, 9.9, 22.579], [1.172, 4.907, 16.881], [4.51, 6.568, 19.13], [2.202, 2.898, 24.16], [6.954, 1.666, 18.384], [10.035, 4.647, 23.062], [4.643, 1.241, 16.798], [7.444, 6.4, 24.147], [2.203, 9.9, 24.161], [8.92, 9.898, 22.763], [0.08, 6.495, 18.967], [10.453, 4.696, 20.903], [6.195, 2.898, 22.557], [0.909, 2.849, 20.274], [9.645, 2.926, 19.205], [7.544, 4.425, 20.7], [7.443, 2.896, 24.146], [3.351, 8.149, 24.576], [4.782, 4.652, 23.041], [8.832, 4.401, 15.7], [6.155, 6.208, 20.415], [0.948, 2.894, 22.578], [3.666, 2.901, 22.761], [9.282, 8.19, 19.121], [3.315, 1.076, 18.378], [2.489, 6.495, 12.613], [4.781, 8.153, 23.038], [4.783, 1.152, 23.04], [10.212, 8.188, 20.919], [0.907, 8.151, 24.537], [8.59, 4.646, 24.578], [8.456, 4.264, 13.748], [10.036, 8.15, 23.062], [7.822, 9.574, 19.454], [10.29, 1.156, 20.922], [2.217, 1.074, 20.151], [0.907, 1.151, 24.537], [8.593, 1.146, 24.579], [7.928, 6.796, 19.636], [8.921, 6.399, 22.768], [3.35, 4.651, 24.575], [4.497, 5.928, 14.446], [8.728, 3.853, 11.927], [5.992, 4.517, 18.839], [6.704, 10.391, 13.5], [9.752, 6.211, 15.076], [2.346, 4.74, 19.992], [3.479, 7.39, 14.052], [10.156, 8.309, 17.076], [3.933, 8.455, 15.581], [0.223, 10.132, 14.764], [6.384, 0.721, 16.81], [4.27, 2.713, 19.158], [5.214, 4.852, 15.877], [4.498, 3.356, 14.794], [4.063, 4.645, 18.961], [0.995, 6.765, 16.734], [6.18, 9.427, 17.094], [8.635, 6.672, 12.553], [5.51, 8.152, 20.919], [2.442, 7.434, 17.631], [10.423, 9.977, 19.006], [6.976, 1.031, 15.019], [2.169, 2.658, 15.725], [0.106, 10.163, 16.669], [9.538, 2.163, 12.276], [7.09, 8.863, 14.15], [4.708, 7.985, 12.781], [1.797, 0.137, 17.245], [1.742, 7.124, 15.129]]}, "structure_after_r2SCAN": {"cell_angstrom": [10.5, 10.5, 30.0], "elements": "Si Si Si O O Si O Si O O O O O Si O Si O Si O O O Si O O Si O O O O O Si Si Si O Si Si O Si O O O O Si O Si O O O O O Si Si O O O Si Si O O O Si O O Si O O O O O O O O Hf O O O Hf O O O O O O O O O O O Hf Hf O O O O Hf O Hf Hf Hf Hf Hf O O O O Hf O Hf O Hf Hf O O O O Hf O O Hf O Hf Hf Hf O O Hf Hf O Hf Hf O O O O Hf O O O O O O O O O Nb O Nb O O Nb O O O Nb O Ta O Ta Nb O O O O O O O Nb O O O O O", "tags": "1000001001111010101000100000111111001100000110100011111111101111011010001222122122122221111112211121212112121222112111222112211122122121112212211111111111111111111111111111", "positions_angstrom": [[5.153, 7.772, 11.249], [4.351, 6.326, 9.003], [2.448, 8.462, 8.154], [2.838, 4.144, 6.314], [7.627, 9.33, 5.456], [5.653, 1.527, 7.904], [5.055, 0.879, 9.243], [7.677, 0.293, 6.151], [6.146, 0.677, 6.584], [2.223, 3.948, 13.52], [7.9, 0.066, 12.037], [4.312, 6.495, 10.627], [8.862, 0.353, 17.116], [7.079, 5.138, 6.257], [8.675, 5.068, 17.422], [1.261, 4.443, 6.564], [1.802, 4.19, 10.884], [0.442, 7.311, 6.505], [4.778, 9.096, 10.472], [1.574, 8.473, 6.771], [0.241, 3.421, 5.763], [9.214, 2.897, 6.079], [6.788, 3.86, 15.917], [8.537, 1.519, 5.42], [8.112, 7.9, 6.086], [5.745, 7.101, 8.845], [7.882, 7.853, 7.707], [10.353, 6.924, 7.956], [0.588, 6.188, 10.207], [0.109, 7.912, 13.223], [0.102, 7.512, 9.472], [9.272, 0.738, 11.471], [8.238, 7.352, 11.176], [9.414, 8.2, 10.397], [7.291, 6.694, 8.696], [4.309, 4.074, 6.993], [10.023, 2.774, 16.142], [9.921, 6.467, 13.49], [3.362, 9.729, 8.502], [4.557, 2.524, 7.305], [8.149, 4.062, 5.695], [8.451, 0.153, 7.569], [8.473, 1.536, 8.437], [7.982, 6.216, 10.055], [4.023, 10.328, 9.835], [7.405, 5.312, 7.848], [1.353, 8.522, 9.372], [3.285, 7.091, 8.068], [7.002, 2.208, 8.507], [9.685, 7.836, 5.652], [3.248, 0.195, 12.633], [0.996, 3.101, 16.72], [7.103, 3.389, 11.303], [2.726, 1.459, 13.44], [9.739, 3.992, 10.211], [1.735, 4.922, 12.35], [0.596, 9.441, 13.252], [9.11, 1.043, 9.878], [0.003, 10.284, 12.01], [4.376, 4.826, 8.427], [2.916, 2.771, 14.35], [6.77, 7.975, 11.35], [2.256, 9.434, 13.126], [0.642, 4.613, 9.774], [0.984, 4.418, 8.184], [3.084, 0.412, 11.022], [4.8, -0.006, 13.018], [9.368, 2.627, 7.677], [3.662, 4.412, 17.032], [7.318, 6.586, 5.522], [1.026, 5.926, 5.926], [5.529, 4.662, 6.067], [1.071, 9.679, 20.494], [3.494, 6.205, 22.684], [5.981, 0.959, 24.443], [3.494, 9.704, 22.686], [6.006, 2.656, 20.274], [6.023, 6.205, 22.486], [0.776, 6.201, 22.508], [4.723, 4.404, 20.909], [5.98, 4.456, 24.441], [3.181, 0.951, 24.504], [7.335, 1.089, 20.714], [8.42, 7.953, 24.507], [0.735, 4.452, 24.464], [5.981, 7.962, 24.436], [8.75, 2.698, 22.692], [0.162, 5.221, 12.734], [5.864, 9.825, 20.341], [4.419, 7.894, 17.407], [1.456, 2.53, 18.194], [5.476, 6.38, 16.685], [4.242, 9.706, 18.834], [6.022, 9.712, 22.482], [2.032, 6.202, 24.087], [4.823, 0.955, 20.892], [1.193, 6.269, 20.456], [8.826, 4.728, 19.318], [9.868, 0.95, 22.987], [8.658, 0.801, 19.283], [7.273, 9.703, 24.071], [2.114, 8.013, 20.412], [0.777, 9.703, 22.506], [1.035, 4.732, 16.811], [4.363, 6.368, 19.061], [2.032, 2.701, 24.087], [6.79, 1.492, 18.371], [9.865, 4.45, 22.989], [4.531, 1.019, 16.736], [7.273, 6.203, 24.074], [2.032, 9.702, 24.088], [8.75, 9.701, 22.69], [-0.068, 6.315, 18.888], [10.291, 4.509, 20.83], [6.025, 2.701, 22.484], [0.747, 2.652, 20.202], [9.495, 2.727, 19.14], [7.385, 4.231, 20.625], [7.273, 2.699, 24.073], [3.18, 7.952, 24.503], [4.612, 4.455, 22.968], [8.743, 4.246, 15.635], [6.004, 6.004, 20.34], [0.778, 2.696, 22.505], [3.496, 2.704, 22.688], [9.123, 7.988, 19.035], [3.188, 0.878, 18.309], [2.475, 6.334, 12.56], [4.611, 7.956, 22.965], [4.613, 0.954, 22.967], [10.042, 7.996, 20.838], [0.736, 7.954, 24.464], [8.419, 4.449, 24.505], [8.355, 4.214, 13.689], [9.866, 7.952, 22.989], [7.671, 9.378, 19.413], [10.134, 0.951, 20.855], [2.056, 0.873, 20.073], [0.737, 0.954, 24.464], [8.423, 0.949, 24.506], [7.772, 6.597, 19.563], [8.75, 6.202, 22.695], [3.179, 4.454, 24.502], [4.497, 5.783, 14.368], [8.666, 3.778, 11.874], [5.836, 4.329, 18.77], [6.66, 10.278, 13.456], [9.681, 6.095, 15.054], [2.192, 4.569, 19.929], [3.444, 7.229, 13.994], [10.046, 8.14, 16.988], [3.838, 8.264, 15.558], [0.144, 9.996, 14.743], [6.286, 0.544, 16.763], [4.122, 2.521, 19.07], [5.145, 4.688, 15.823], [4.406, 3.187, 14.763], [3.896, 4.452, 18.883], [0.883, 6.595, 16.644], [6.09, 9.254, 17.061], [8.59, 6.603, 12.543], [5.358, 7.956, 20.843], [2.313, 7.262, 17.573], [10.255, 9.786, 18.923], [6.903, 0.893, 14.984], [2.08, 2.483, 15.711], [-0.059, 10.009, 16.64], [9.517, 2.115, 12.265], [7.042, 8.758, 14.129], [4.661, 7.928, 12.764], [1.631, -0.015, 17.217], [1.695, 6.906, 15.058]]}, "run_times": ["melt and quench of 2 cells with the learned potential PET-MAD, 64 runs (172 atoms): 2,526 to 6,703 s each on 4 vCPUs (AMD EPYC, Intel Xeon).", "r²SCAN relaxation, 128 runs (172 atoms): 105 to 1,336 s each on 16 vCPUs (AMD EPYC, Intel Xeon).", "HSE06 single point, 4 runs (172 atoms): 536 to 884 s each on 16 vCPUs (AMD EPYC)."]}